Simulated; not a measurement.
{"material": "amorphous SiO₂/largely crystalline HfO₂ with an oxide layer of 75% Ga and 25% Sm", "family": "dipole layers between amorphous silica and largely crystalline hafnia", "design": {"dopant": "Ga", "codopant": "Sm", "share": 25}, "added_cations_1e14_per_cm2": {"Ga": 5.44, "Sm": 1.81}, "method": "Learned potentials made this structure. NEP89 quenched the two films, and PET-MAD relaxed them, and then, with every mass set to 25 u, melted the middle of the stack at 5000 K, held it at 3200 K for 4.5 ps, cooled it to 1400 K in 9 ps and then to 100 K, and relaxed it. r²SCAN in our DFT code at 500 eV (PAW, Γ point, dipole correction) then relaxed it for up to 12 steps, towards 0.12 eV/Å. Atoms tagged 0 stayed where the potentials put them, and those tagged 2 moved as one body. The undoped stacks' and crystalline oxides' values were calculated beforehand in our DFT code, with the same PAW files. A threshold shift is the vacuum step of a blank, which is the same stack with a layer of HfO₂, less this stack's. The learned potential is poor for open 4f shells, so it melted Y in place of Sm, and only the DFT relaxation tells the two apart. There Sm is trivalent, with its 4f electrons held in the core, so their levels are left out of the gap.", "check_against_measurements": "This method missed its check: for six elements, differences between mean shifts were 0.32 V off, where 0.25 was allowed and predicting no change gives 0.44. That supports a large change's direction, and not its size. The other quantities are unchecked. No measured shift was compared for Ga. No measured shift was compared for Sm.", "limits": "There is no silicon channel, gate metal or fixed charge, and the layer was put at the interface by hand. The potentials have no explicit long-range electrostatics. PET-MAD's energies favour large dipoles more than r²SCAN's do, so it probably exaggerates differences between layers. The slab's free faces can set its gap. The melt's height is fixed by an assumed volume for each oxide, which the added thickness mostly repeats.", "note": "This is one small glass. Its step scatters from glass to glass by 0.6 to 1.2 V, depending on the layer, so only the mean of many is a prediction. A state's shares are as our DFT code divides it among the atoms, and another division would give other shares.", "caution": "Some of these results are doubtful; see the notes after them.", "zero_of_the_shifts": "The blank only adds HfO₂ to HfO₂, which should shift nothing, yet its vacuum step lies 0.26 ± 0.05 V from that of the stack with no layer, for an unknown cause. So the zero of these shifts is unsure by about that much, and those from the blank were mostly more negative than the measured ones. This layer's mean shift is negative from the blank and positive from the stack with no layer, so the calculation doesn't show which way it moves a threshold.", "threshold_shift_of_all_cells_V": {"mean": -0.118, "standard_error": 0.086, "cells": 127, "mean_from_the_stack_with_no_layer": 0.145}, "r2SCAN": {"vacuum_step_hafnia_less_silica_eV": -1.181, "slab_gap_eV": 4.103, "highest_filled_state_shares": {"O": 0.95, "Si": 0.0, "Hf": 0.04, "Ga": 0.0, "Sm": 0.0}, "lowest_empty_state_shares": {"O": 0.58, "Si": 0.04, "Hf": 0.15, "Ga": 0.22, "Sm": 0.02}, "threshold_shift_V": -0.509, "largest_force_left_eV_per_angstrom": 0.116, "dopants": {"Ga": {"effective_coordination_number": 4.3, "oxygen_bond_angstrom": 1.898, "share_of_its_oxygens_on_Si": 0.33, "share_of_its_oxygens_on_Hf": 0.76}, "Sm": {"effective_coordination_number": 4.69, "oxygen_bond_angstrom": 2.292, "share_of_its_oxygens_on_Si": 0.33, "share_of_its_oxygens_on_Hf": 0.67}}, "Si_O_Si_bridges": 41, "oxygens_on_one_Si": 14, "O_O_bonds": 0}, "structure_from_the_learned_potentials": {"cell_angstrom": [10.5, 10.5, 29.0], "elements": "O O O O O O O O O Si O O Si Si O Si Si Si O O O O O O O Si O O O O O Si O O O O O O O O O O Si Si Si O Si O O O Si O O O Si Si O O Si Si Si O Si O Si Si O O Si O Si Si O Hf O O O O O O O Hf Hf O O O Hf Hf O Hf O O O Hf Hf O Hf O O O Hf O O O O O O Hf O O O O Hf O O Hf O Hf Hf O O O O Hf O Hf O O O O O Hf O Hf Hf O Hf Hf O Hf O Hf O O O Ga O O O Ga Ga O O Ga Sm O O Sm O Ga Ga O O O", "tags": "10010001001010111010110111011000110111100011001000000010111011111011000022212112122111212112221111111212121121222111112212211211122222122122212211111111111111111111", "positions_angstrom": [[2.412, 2.434, 10.538], [7.977, 2.748, 7.052], [0.426, 9.484, 7.634], [1.279, 2.827, 13.987], [2.584, 2.646, 5.924], [4.185, 0.449, 6.385], [9.515, 9.741, 5.447], [1.671, 5.924, 10.044], [2.039, 4.202, 7.95], [7.746, 1.691, 8.247], [0.988, 0.422, 10.312], [6.371, 1.012, 7.79], [2.359, 1.045, 9.695], [0.568, 9.525, 6.008], [7.169, 8.003, 17.425], [5.268, 4.907, 9.813], [1.783, 6.018, 11.664], [9.56, 9.828, 8.422], [6.347, 10.474, 10.552], [1.297, 8.131, 5.51], [8.634, 6.122, 10.297], [3.709, 0.202, 10.009], [8.597, 4.931, 5.81], [0.085, 9.957, 12.588], [7.457, 2.186, 9.766], [3.363, 3.317, 11.502], [0.085, 3.268, 6.422], [7.909, 6.054, 12.752], [5.789, 5.833, 11.023], [8.351, 9.051, 7.666], [9.152, 0.88, 8.252], [5.559, 10.349, 7.043], [5.974, 4.485, 13.472], [1.273, 8.381, 15.736], [2.138, 6.81, 7.686], [2.79, 7.227, 12.142], [9.589, 9.321, 9.969], [9.328, 4.006, 11.777], [2.564, 4.621, 12.032], [9.245, 4.48, 8.394], [2.243, 1.184, 8.076], [7.773, 6.522, 7.761], [9.2, 5.586, 11.74], [0.545, 6.952, 15.173], [9.147, 3.828, 6.886], [1.614, 5.299, 5.627], [6.285, 5.805, 12.548], [8.038, 7.598, 5.424], [1.598, 0.23, 5.674], [6.657, 4.666, 9.021], [1.607, 3.85, 6.432], [4.051, 5.562, 8.944], [10.165, 6.702, 6.79], [6.602, 9.758, 5.903], [7.305, 1.208, 11.052], [1.216, 6.734, 6.351], [3.895, 2.486, 12.821], [7.102, 0.005, 17.485], [5.019, 9.726, 9.887], [2.69, 1.112, 6.507], [7.751, 9.268, 16.541], [4.22, 9.278, 13.273], [10.185, 10.336, 11.086], [4.726, 8.427, 10.812], [4.254, 7.976, 12.323], [8.066, 5.465, 8.942], [4.675, 3.598, 10.574], [8.926, 0.879, 11.389], [8.619, 6.443, 6.388], [5.19, 9.317, 8.275], [2.451, 5.576, 8.698], [8.099, 9.102, 6.054], [5.505, 3.951, 21.758], [4.035, 7.451, 23.146], [2.739, 2.204, 23.52], [4.365, 9.185, 16.197], [5.182, 9.201, 23.571], [1.567, 9.252, 19.93], [6.453, 2.734, 15.496], [8.034, 3.952, 21.568], [1.968, 4.61, 17.653], [6.621, 5.701, 22.049], [1.371, 2.204, 22.046], [1.91, 2.16, 19.844], [9.82, 4.491, 19.374], [10.376, 5.996, 16.339], [1.372, 9.203, 22.043], [0.256, 9.01, 18.256], [10.433, 2.201, 23.572], [5.355, 9.282, 18.094], [9.383, 0.941, 14.875], [2.74, 9.206, 23.518], [2.738, 5.707, 23.519], [4.035, 0.451, 23.148], [8.068, 3.773, 19.237], [6.883, 2.209, 19.976], [2.794, 3.99, 19.431], [4.394, 3.195, 18.657], [9.386, 9.357, 16.547], [6.962, 5.775, 19.519], [4.837, 2.594, 16.827], [2.785, 7.453, 21.561], [4.066, 9.272, 19.636], [5.18, 5.7, 23.571], [4.698, 1.108, 14.759], [7.989, 5.704, 23.525], [4.407, 0.715, 17.97], [0.335, 5.772, 18.324], [0.255, 3.954, 21.759], [4.672, 7.383, 18.15], [0.256, 7.453, 21.758], [10.433, 9.203, 23.571], [9.286, 7.452, 23.151], [1.612, 5.748, 19.984], [1.891, 0.172, 14.762], [10.46, 9.735, 14.569], [9.568, 7.354, 18.821], [2.806, 0.393, 19.347], [4.034, 3.95, 23.149], [8.035, 0.453, 21.566], [7.977, 4.111, 17.273], [7.991, 2.205, 23.526], [8.036, 7.452, 21.567], [1.477, 4.108, 15.65], [4.094, 5.59, 19.727], [6.622, 2.203, 22.051], [6.834, 9.128, 19.802], [0.185, 2.982, 16.579], [7.018, 9.379, 15.097], [2.785, 0.453, 21.562], [5.507, 0.453, 21.759], [9.288, 0.451, 23.15], [0.256, 0.453, 21.755], [1.37, 5.704, 22.045], [3.064, 7.398, 19.505], [5.182, 2.202, 23.576], [6.623, 9.202, 22.048], [8.901, 2.395, 16.317], [5.509, 7.452, 21.758], [9.285, 3.952, 23.152], [7.99, 9.205, 23.524], [7.919, 0.511, 19.412], [2.782, 3.953, 21.564], [10.432, 5.703, 23.573], [8.822, 3.666, 14.713], [5.694, 2.522, 13.697], [0.205, 6.201, 12.089], [5.379, 7.04, 13.117], [1.781, 10.34, 17.627], [2.818, 1.742, 14.271], [2.613, 9.631, 16.115], [9.554, 10.0, 19.387], [3.208, 2.964, 15.761], [7.841, 7.511, 19.412], [9.72, 2.479, 13.153], [1.596, 5.87, 14.59], [9.952, 7.769, 14.306], [7.178, 4.906, 15.427], [6.873, 1.841, 12.466], [5.37, 5.667, 18.393], [5.267, 9.811, 14.662], [8.816, 1.977, 18.367], [5.406, 4.733, 16.834], [1.634, 7.45, 18.109]]}, "structure_after_r2SCAN": {"cell_angstrom": [10.5, 10.5, 29.0], "elements": "O O O O O O O O O Si O O Si Si O Si Si Si O O O O O O O Si O O O O O Si O O O O O O O O O O Si Si Si O Si O O O Si O O O Si Si O O Si Si Si O Si O Si Si O O Si O Si Si O Hf O O O O O O O Hf Hf O O O Hf Hf O Hf O O O Hf Hf O Hf O O O Hf O O O O O O Hf O O O O Hf O O Hf O Hf Hf O O O O Hf O Hf O O O O O Hf O Hf Hf O Hf Hf O Hf O Hf O O O Ga O O O Ga Ga O O Ga Sm O O Sm O Ga Ga O O O", "tags": "10010001001010111010110111011000110111100011001000000010111011111011000022212112122111212112221111111212121121222111112212211211122222122122212211111111111111111111", "positions_angstrom": [[2.393, 2.415, 10.532], [7.977, 2.748, 7.052], [0.426, 9.484, 7.634], [1.31, 2.773, 13.863], [2.584, 2.646, 5.924], [4.185, 0.449, 6.385], [9.515, 9.741, 5.447], [1.649, 5.908, 10.032], [2.039, 4.202, 7.95], [7.746, 1.691, 8.247], [0.946, 0.425, 10.267], [6.371, 1.012, 7.79], [2.341, 1.028, 9.687], [0.568, 9.525, 6.008], [7.097, 7.9, 17.25], [5.261, 4.89, 9.793], [1.761, 5.99, 11.65], [9.56, 9.828, 8.422], [6.304, 10.45, 10.541], [1.297, 8.131, 5.51], [8.607, 6.193, 10.268], [3.675, 0.173, 10.015], [8.597, 4.931, 5.81], [0.073, 9.946, 12.529], [7.431, 2.183, 9.757], [3.371, 3.296, 11.468], [0.085, 3.268, 6.422], [7.864, 6.05, 12.717], [5.739, 5.83, 11.002], [8.351, 9.051, 7.666], [9.152, 0.88, 8.252], [5.559, 10.349, 7.043], [5.931, 4.477, 13.424], [1.225, 8.314, 15.556], [2.138, 6.81, 7.686], [2.754, 7.21, 12.123], [9.597, 9.256, 9.94], [9.218, 4.022, 11.63], [2.585, 4.611, 11.991], [9.245, 4.48, 8.394], [2.243, 1.184, 8.076], [7.773, 6.522, 7.761], [9.151, 5.599, 11.691], [0.436, 6.91, 15.033], [9.147, 3.828, 6.886], [1.614, 5.299, 5.627], [6.236, 5.8, 12.515], [8.038, 7.598, 5.424], [1.598, 0.23, 5.674], [6.657, 4.666, 9.021], [1.607, 3.85, 6.432], [4.051, 5.562, 8.944], [10.165, 6.702, 6.79], [6.602, 9.758, 5.903], [7.268, 1.178, 11.019], [1.216, 6.734, 6.351], [3.921, 2.468, 12.772], [7.016, -0.086, 17.339], [4.984, 9.703, 9.878], [2.69, 1.112, 6.507], [7.682, 9.19, 16.403], [4.162, 9.29, 13.182], [10.165, 10.296, 11.035], [4.693, 8.382, 10.764], [4.213, 7.959, 12.278], [8.066, 5.465, 8.942], [4.674, 3.565, 10.526], [8.878, 0.805, 11.306], [8.619, 6.443, 6.388], [5.19, 9.317, 8.275], [2.451, 5.576, 8.698], [8.099, 9.102, 6.054], [5.394, 3.9, 21.595], [3.924, 7.4, 22.982], [2.629, 2.153, 23.358], [4.31, 9.121, 16.056], [5.071, 9.15, 23.408], [1.469, 9.198, 19.776], [6.507, 2.7, 15.434], [7.924, 3.901, 21.405], [1.868, 4.588, 17.498], [6.511, 5.65, 21.886], [1.26, 2.153, 21.883], [1.796, 2.1, 19.681], [9.768, 4.4, 19.239], [10.199, 6.002, 16.194], [1.261, 9.152, 21.88], [0.164, 8.961, 18.14], [10.322, 2.15, 23.409], [5.261, 9.206, 17.951], [9.318, 0.904, 14.789], [2.63, 9.155, 23.355], [2.628, 5.656, 23.356], [3.924, 0.4, 22.985], [7.997, 3.732, 19.114], [6.774, 2.162, 19.812], [2.665, 3.931, 19.275], [4.256, 3.126, 18.519], [9.315, 9.289, 16.428], [6.859, 5.716, 19.401], [4.824, 2.543, 16.717], [2.674, 7.402, 21.398], [3.958, 9.21, 19.477], [5.069, 5.649, 23.408], [4.7, 1.09, 14.703], [7.878, 5.653, 23.362], [4.349, 0.651, 17.84], [0.21, 5.717, 18.166], [0.144, 3.902, 21.596], [4.568, 7.315, 18.001], [0.145, 7.402, 21.595], [10.322, 9.152, 23.408], [9.175, 7.401, 22.988], [1.495, 5.706, 19.82], [1.85, 0.146, 14.664], [10.403, 9.705, 14.494], [9.47, 7.309, 18.71], [2.723, 0.35, 19.184], [3.923, 3.899, 22.986], [7.924, 0.402, 21.403], [7.989, 4.158, 17.173], [7.88, 2.153, 23.363], [7.926, 7.4, 21.404], [1.426, 4.031, 15.525], [3.976, 5.53, 19.587], [6.512, 2.152, 21.888], [6.739, 9.062, 19.64], [0.108, 2.943, 16.441], [6.977, 9.323, 14.948], [2.674, 0.402, 21.399], [5.396, 0.402, 21.596], [9.177, 0.4, 22.986], [0.145, 0.402, 21.592], [1.259, 5.653, 21.882], [2.949, 7.342, 19.345], [5.071, 2.15, 23.412], [6.512, 9.151, 21.885], [8.796, 2.39, 16.164], [5.398, 7.4, 21.595], [9.174, 3.901, 22.989], [7.88, 9.154, 23.361], [7.812, 0.464, 19.254], [2.672, 3.902, 21.401], [10.321, 5.652, 23.41], [8.818, 3.686, 14.576], [5.72, 2.524, 13.667], [0.174, 6.152, 12.059], [5.342, 7.042, 13.089], [1.706, 10.26, 17.476], [2.832, 1.689, 14.192], [2.557, 9.55, 15.975], [9.463, 9.995, 19.229], [3.179, 2.921, 15.68], [7.737, 7.445, 19.278], [9.732, 2.433, 12.989], [1.476, 5.804, 14.474], [9.849, 7.754, 14.179], [7.248, 5.091, 15.352], [6.885, 1.822, 12.436], [5.258, 5.604, 18.271], [5.235, 9.79, 14.558], [8.678, 1.939, 18.193], [5.381, 4.65, 16.739], [1.523, 7.389, 17.944]]}, "notes_on_the_results": {"known_limit": "Where our DFT code holds a lanthanide's 4f shell in the core, it uses pslibrary's PAW files with an added f projector. That projector was set by agreement with VASP, so a repeat in VASP isn't wholly independent. "}, "run_times": ["melt and quench of 2 cells with the learned potential PET-MAD, 64 runs (164 atoms): 2,119 to 5,181 s each on 4 vCPUs (AMD EPYC, Intel Xeon).", "r²SCAN relaxation in our DFT code, 128 runs (164 atoms): 123 to 855 s each on 16 vCPUs (AMD EPYC, Intel Xeon).", "HSE06 single point in our DFT code, 4 runs (164 atoms): 440 to 937 s each on 16 vCPUs (AMD EPYC, Intel Xeon)."]}